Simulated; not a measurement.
{"formula": "Zn2Mo3O8", "space_group": "P6_3mc", "property": "Seebeck coefficient against doping and temperature", "of": {"carriers": "holes"}, "method": {"name": "Boltzmann equation at a constant relaxation time, on r²SCAN+U's bands with spin–orbit coupling", "program": "The DFT code and BoltzTraP2 26.3.1", "known_error": "In our only tests with gaps over 1 eV in r²SCAN, on three oxides and TiCoSb, whose gaps reach 2.2 eV, it fell short of all 14 measured coefficients, typically by a third. Our checks add no k-points between the lines that a note describes, so a value can occasionally be off by several times what they show, above all where many bands cross near an edge, as in a supercell."}, "notes": ["Each mass is that of one parabolic band with as many holes and the same conductivity or Seebeck coefficient.", "The values without an axis are for grains of all orientations side by side.", "While one sign of carrier conducts, the coefficient depends on how the relaxation time changes with energy, and not on its length. The second set of values has scattering in proportion to the density of states, which in doped crystals missed measurements by more, nearly always falling short, and sometimes had the wrong sign.", "Doping only moves the Fermi level in the static crystal's bands, which is crude at 10²¹ per cm³. Phonon drag and polarons are left out, and whether the crystal can be so doped or so heated isn't calculated.", "The remaining notes are on the crystal's structure and ground state.", "In our tests on oxides, the gap in r²SCAN with a U missed measured ones by 0.5 eV on average, and was about as often too wide as too narrow.", "A U works against bonds between atoms of Mo or W, and favours moments in their place: in our tests with r²SCAN, it removed the pairs of MoO₂'s measured structure, and took the real La₂Mo₂O₇ from 9 to 67 meV per atom above the hull. This crystal has such bonds, so its energy above the hull is probably too high."], "caution": "Some of these results are doubtful; see the notes after them.", "structure": {"cell": {"a": 5.773, "c": 9.91}, "sites": [["Zn", "2b", "1/3", "2/3", 0], ["Zn", "2b", "1/3", "2/3", 0.4318], ["Mo", "6c", 0.1454, 0.8546, 0.6982], ["O", "2a", 0, 0, 0.0554], ["O", "2b", "1/3", "2/3", 0.8039], ["O", "6c", 0.1669, 0.8331, 0.3146], ["O", "6c", 0.4882, 0.5118, 0.5831]], "relaxed_in": "r²SCAN+U (U = 2.7 eV on Mo)", "starting_structure": "a measured one from the Crystallography Open Database"}, "values": {"net_doping_per_cm3": [1e+18, 1e+19, 1e+20, 1e+21], "seebeck_coefficient_microvolt_per_K": {"300 K": [781, 582, 384, 185], "600 K": [843, 645, 446, 249], "900 K": [875, 676, 478, 280]}, "seebeck_coefficient_with_scattering_by_density_of_states_microvolt_per_K": {"300 K": [768, 570, 371, 172], "600 K": [842, 644, 446, 250], "900 K": [896, 698, 499, 304]}, "seebeck_coefficient_by_axis_microvolt_per_K": {"a": {"300 K": [787, 588, 390, 193], "600 K": [860, 662, 464, 267], "900 K": [894, 695, 497, 299]}, "c": {"300 K": [776, 577, 379, 178], "600 K": [827, 628, 430, 231], "900 K": [854, 656, 457, 258]}}, "conductivity_over_relaxation_time_1e18_per_ohm_m_s": {"300 K": [0.0022, 0.022, 0.22, 2.0], "600 K": [0.0013, 0.013, 0.13, 1.2], "900 K": [0.00099, 0.0099, 0.099, 0.95]}, "conductivity_over_relaxation_time_by_axis_1e18_per_ohm_m_s": {"a": {"300 K": [0.0015, 0.015, 0.14, 1.3], "600 K": [0.00095, 0.0095, 0.094, 0.9], "900 K": [0.00078, 0.0078, 0.078, 0.76]}, "c": {"300 K": [0.0037, 0.037, 0.37, 3.3], "600 K": [0.002, 0.02, 0.2, 1.9], "900 K": [0.0014, 0.014, 0.14, 1.3]}}, "fermi_level_below_the_valence_band_top_eV": {"300 K": [-0.2, -0.14, -0.08, -0.01], "600 K": [-0.43, -0.31, -0.19, -0.07], "900 K": [-0.68, -0.5, -0.33, -0.14]}, "conductivity_mass_in_electron_masses": {"300 K": [13, 13, 13, 14], "600 K": [22, 22, 22, 23], "900 K": [28, 28, 29, 30]}, "seebeck_mass_in_electron_masses": {"300 K": [9.2, 9.2, 9.2, 8.4], "600 K": [7.5, 7.5, 7.5, 7.2], "900 K": [6.4, 6.4, 6.4, 6.2]}, "highest_power_factor_over_relaxation_time_1e10_W_per_m_K2_s": {"300 K": 6.7, "600 K": 7.6, "900 K": 7.4}, "doping_at_that_power_factor_per_cm3": {"300 K": 9e+20, "600 K": 1e+21, "900 K": 1e+21}, "seebeck_coefficient_at_that_power_factor_microvolt_per_K": {"300 K": 195, "600 K": 249, "900 K": 280}, "gap_of_these_bands_eV": 2.39}, "ground_state": {"method": "r²SCAN+U", "program": "dft", "energy_above_hull_meV_per_atom": 94, "magnetic_order": "none"}, "notes_on_the_results": {"notes": ["The holes are so heavy that they may hop rather than move in bands, which the calculation assumes.", "The bands have a gap of 2.39 eV, against a gap of 2.40 eV without spin–orbit coupling.", "Within 0.3 eV of their top, the valence bands have maxima at M (one valley), at H (one valley, with one spin, 0.08 eV lower), at Γ (one valley, with one spin, 0.08 eV lower), at a point near k = (0.38, 0, 0) (6 valleys, 0.14 eV lower) and further off at other points. Here k is in the reciprocal axes of the conventional cell. Valleys with a barrier of under 15 meV between them count as one. Where the coupling parts the spins, a valley that is named for a point may lie beside it. Where two bands cross, the interpolation can make the crossing look like a valley.", "The sums count the calculated bands' states within 1.2 eV of the band edges, with BoltzTraP2's limit on the Fermi function's argument (fd._FD_XMAX) set to 60. For the second set, our script finds the mean squared velocity at each energy in bins of 0.005 meV, on up to eight randomly shifted k-meshes.", "BoltzTraP2 interpolated the bands from 72 k-points that symmetry leaves distinct, and misses further points near the edges by about 3 meV. The crystal's lattice planes lie up to 9.9 Å apart, so each k-point near a band edge was put on a line of 16 across the zone, at right angles to those planes. As a check, the sums were repeated with lines of half as many, and with a Fourier series that is smoother from one line to the next, each time with other random shifts. That changes the given tables of Seebeck coefficients and conductivities by 5% or less, with a coefficient's size taken as at least 86 μV/K and at most 500.", "The highest power factor is sought among the dopings of 10¹⁷ to 10²¹ per cm³ that give the coefficient the carriers' own sign, and leave the Fermi level within 0.5 eV of the gap. At 600 and 900 K it is still rising at one of those limits."]}, "run_times": {"this_property": ["r²SCAN+U+SOC single point with band energies, 3 runs (26 atoms, 48 k-points): from 1.8 min (bands at 24 k-points) to 3.6 min (bands at 54 k-points) on 16 vCPUs, summing to 7.7 min.", "BoltzTraP2, band interpolation and Boltzmann transport, 3 runs (26 atoms, 34 bands): from 39 s (40 irreducible k-points) to 49 s (72 irreducible k-points) on 4 vCPUs (AMD EPYC), summing to 2.1 min.", "BoltzTraP2, band interpolation and search for valleys (26 atoms, 34 bands, 24 irreducible k-points): 3 s on 4 vCPUs (AMD EPYC).", "Together these used 2.2 vCPU-hours."]}}